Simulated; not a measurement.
{"formula": "C19H9F6O3P", "space_group": "R-3c", "property": "point defect", "of": {"defect": "H vacancy", "site_is_one_of": [["H", "18e", 0.4077, 0, 0.25], ["H", "36f", 0.0783, 0.5289, 0.5914]]}, "method": {"name": "HSE06 supercell at one k-point, with the atoms held where r²SCAN+rVV10 left them after a search in PBEsol, and corrected for its size", "program": "VASP 6.6.1, with our DFT code for the band gap and the permittivities, and pydefect 0.10.1 for the correction"}, "notes": ["Charges from +3 to −1 were calculated, in a supercell of 76 atoms whose images lie 9.2 Å apart. There, at one mean-value k-point, away from Γ, VASP relaxed nine defect structures with PBEsol, and then, with r²SCAN+rVV10, the best at each charge that the defect held. A relaxation stops, often at its first step in the second functional, once it is predicted to gain under 4 meV more in the first or 8 meV in the second, and that gain is counted. One that runs out of steps may have up to 50 meV left. The size correction (after Kumagai and Oba) uses a static permittivity of 2.9 to 4.7 by axis.", "The remaining notes are on the crystal's structure and ground state.", "In a crystal of molecules, the gap in r²SCAN+rVV10 was typically 35 to 45% narrower than by G₀W₀ in our tests."], "caution": "Some of these results are doubtful; see the notes after them.", "structure": {"cell": {"a": 12.756, "c": 16.429}, "sites": [["C", "6a", 0, 0, 0.25], ["C", "18e", 0.1088, 0, 0.25], ["C", "18e", 0.3227, 0, 0.25], ["C", "36f", 0.0067, 0.4513, 0.9122], ["C", "36f", 0.1075, 0.2181, 0.7481], ["H", "18e", 0.4077, 0, 0.25], ["H", "36f", 0.0783, 0.5289, 0.5914], ["P", "6b", 0, 0, 0], ["O", "18e", 0.7828, 0, 0.25], ["F", "36f", 0.0511, 0.1192, 0.057]], "relaxed_in": "r²SCAN+rVV10", "starting_structure": "a measured one from the Crystallography Open Database"}, "values": {"host_band_gap_eV": 2.58, "stable_charges": [0], "further_charges_may_be_stable": true, "transition_levels": []}, "ground_state": {"method": "r²SCAN+rVV10", "program": "our DFT code", "energy_above_hull_meV_per_atom": 194, "magnetic_order": "none"}, "notes_on_the_results": {"notes": ["VASP then ran HSE06 on two of the defect's structures and on the perfect cell, with the atoms held. Those are the states that were stable in r²SCAN or might become so, and the hybrid hasn't tested any other charge. The valence-band top is the perfect cell's highest level, moved by r²SCAN's step from its k-point to the true top, and the gap of 2.6 eV is HSE06's by our DFT code.", "The defect is neutral at every Fermi level, with no level found in the gap. No positive state was found to be stable in the gap. No negative state was found to be stable in the gap.", "Counting from the valence-band top, the study from r²SCAN+rVV10's energies, in the same gap, has no level in the gap.", "At a charge of 0, with one unpaired electron and 74% of the atoms' spin on one C, its nearest C (at first 1.08 Å away) moves about 0.1 Å outwards.", "It didn't settle on every site, so a lower one may have been missed.", "In our runs such a defect very seldom keeps an odd electron at every Fermi level, so another stable charge and its level may well have been missed.", "HSE06 often makes so wide a gap too narrow, by a few tenths of an eV or, in the widest, by over 2 eV, so levels may lie further from one edge or both than is given, and one just inside the true gap may be missed.", "The remaining notes are on the crystal's structure and ground state.", "Its volume ends 5% smaller than in the measured structure from which it began. The calculation leaves out thermal and zero-point expansion."], "on_the_method": {"known_error": "This sort of defect wasn't checked systematically, but donors' levels deeper than 0.1 eV were 0.3 eV from measured ones on average, and anion vacancies' 0.5 eV."}}, "run_times": {"this_property": ["Our DFT code, r²SCAN single point, 2 runs (76 atoms): 17 s (54 k-points) and 19 s (3×3×3 k-mesh) on 16 vCPUs (Intel Xeon).", "Our DFT code, r²SCAN single point with band energies, 3 runs (76 atoms): from 14 s (32 k-points, bands at 4 k-points) to 22 s (3×3×3 k-mesh, bands at 24 k-points) on 16 vCPUs (Intel Xeon), summing to 57 s.", "Our DFT code, HSE06 single point (76 atoms, 3×3×3 k-mesh): 2.5 min on 32 vCPUs (Intel Xeon).", "Our DFT code, r²SCAN DFPT Γ-point phonons, permittivity and Born charges with their ground state (76 atoms, 3×3×3 k-mesh, further k-points of its own for the field's response): 5.1 min on 16 vCPUs (Intel Xeon).", "pydefect, finite-size charge corrections, 9 runs: 2 to 3 s each on 4 vCPUs, summing to 24 s.", "Its runs, timed or not, include those on the perfect crystal, and the semilocal search for the defect's structures."]}}